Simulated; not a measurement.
{"material": "amorphous Si₉₃Mg₇ oxynitride with 24% N", "family": "silicate, aluminate and oxynitride glasses", "design": {"Al": 0, "Mg": 7, "Sr": 0, "La": 0, "Y": 0, "Sc": 0, "Ta": 0, "Ti": 0, "nitrogen": 24}, "nominal_atomic_percent": {"Si": 34.15, "Mg": 2.57, "O": 48.09, "N": 15.19}, "method": "A learned potential (a NEP fitted to r²SCAN) cooled 16 melts of about 399 atoms from 4230 K at 7 K/ps in LAMMPS. Anions were kept from pairing in the melts, and any percentage of N in the name is of the anions. The densities and neighbours are the potential's, at 300 K, over the 16 that stayed amorphous. The mean coordination counts the anions around a cation, which lie within 2.7 Å of Mg and 2.1 Å of Si, or 0.1 Å more for nitrogen. The neighbours are counted in the same way. The rest are means over small cells, which the potential quenched faster. r²SCAN in the DFT code relaxed the atoms without spin, in a cell whose volume the potential had set, and HSE06 was run on the result. A gap lies between a cell's highest filled and lowest empty levels at Γ, so tail and defect states count. The formation energy is from the elements' crystals and O₂ and N₂ molecules, with no correction. The quench is many orders of magnitude faster than any real melt's, and the glass has no hydrogen or pores, so a deposited film may be denser or lighter. This composition may crystallise, unmix or lose nitrogen when it is really melted.", "check_against_measurements": {"summary": "This method's density was compared with 56 measurements on bulk silicate, aluminate and oxynitride glasses, of which 23 were new after the potential's last refit. It was 4% low on average and 11% low at worst, in the only glass with Ta, and a change between two glasses was off by 3.7% (root mean square). Only one glass had Ti, and every one with nitrogen also had Mg, Sr, Sc, Y or La. The number density is the same quantity over the known mean mass, so it has the same errors. No deposited film was compared, and nor was any gap, formation energy or coordination number.", "properties": {"density": {"bar": "met", "least_change_taken_as_resolved": "8%"}, "number density": {"bar": "met", "least_change_taken_as_resolved": "8%"}}}, "density_g_per_cm3": {"mean": 2.521, "standard_error": 0.009}, "atoms_per_nm3": {"mean": 75.77, "standard_error": 0.27}, "mean_coordination": {"mean": 4.041, "standard_error": 0.005}, "formation_energy_ev_per_atom": {"mean": -2.39, "standard_error": 0.004}, "r2scan_gap_ev": {"mean": 3.914, "standard_error": 0.159}, "hse06_gap_ev": {"mean": 4.88, "standard_error": 0.166}, "each_glass_density_g_per_cm3": [2.476, 2.48, 2.545, 2.565, 2.553, 2.512, 2.508, 2.544, 2.516, 2.496, 2.586, 2.538, 2.455, 2.556, 2.498, 2.507], "neighbours": {"Mg": {"O": {"number": 3.53, "distance_angstrom": 2.129}, "N": {"number": 1.037, "distance_angstrom": 2.158}}, "Si": {"O": {"number": 2.746, "distance_angstrom": 1.635}, "N": {"number": 1.256, "distance_angstrom": 1.733}}}, "small_cells": {"asked": 6, "relaxed": 6, "with_hse06": 6, "whose_relaxation_ended_early": 0, "with_crystalline_order": 0}, "run_times": ["a learned potential's quench at 7 K/ps in LAMMPS, 4 melts to a run, 4 runs (397 to 403 atoms): 3,642 to 3,719 s each on 4 vCPUs (AMD EPYC).", "a learned potential's quench of 6 small cells in LAMMPS (79 atoms): 256 s on 4 vCPUs (AMD EPYC).", "r²SCAN relaxation, 6 runs (79 atoms): 18 to 64 s each on 16 vCPUs (AMD EPYC, Intel Xeon).", "r²SCAN single point, 6 runs (79 atoms): 6 to 10 s each on 16 vCPUs (AMD EPYC).", "HSE06 single point, 6 runs (79 atoms): 22 to 113 s each on 16 vCPUs (AMD EPYC, Intel Xeon)."]}